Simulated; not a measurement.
{"series": "H in the O vacancy → the vacancy + H on a nearby anion, in a cell of charge +1, at the vacancy that O160 leaves in a stack of amorphous HfO₂ on monolayer MoS₂, and in stacks of the same bonding, by the sheet's metal", "what_changes": "the sheet's metal", "about": "These values are gathered from the members' own records, and the series may have further members that aren't given here. A pair of members is compared in the methods that have both. The methods disagree on it if two put it in opposite orders, each by more than any stated margin, and it's otherwise too close to tell if one is within that margin. Signs are counted likewise. A percentage is null where the mean size is within the margin. Agreement between methods doesn't show that they're right.", "quantities": [{"quantity": "the barrier from the start, in eV", "methods_and_checks": ["Plane-wave PAW DFT, with waves that fade out about a cutoff of 510 eV and end at 561, the one k-point (¼, ¼, ¼) and 0.01 eV of Gaussian smearing. A learned potential proposed each route, and r²SCAN and HSE06 each relaxed its ends and its elastic band, unless a member's note says otherwise. The other hybrids are single points on HSE06's path, and the other functionals on r²SCAN's. Each member has its own lowest route, so the partner atoms can differ, as well as what the series changes. A route has a start and an end. Each is this route's own local minimum, with the reactants or the products side by side, and their lowest form can lie well under it. In this stack r²SCAN has rVV10 and HSE06 has D3(BJ), and the others have no dispersion. Against 10 measured activation energies of H₂'s reaction with dangling bonds and of the H's loss, with zero-point terms, HSE06 was 0.35 eV off on average (16% of their size). That missed our marks, but beat predicting no change between like cases. The others' mean misses were: HISS 0.36 eV (17%), r²SCAN 0.39 eV (18%). At the Si and Ge of a channel, its barriers counted from H₂ in the gas were on average 0.33 eV too low (21%), and its energies to free an H atom 0.48 eV too high (18%). Some of the measured barriers count from H₂ dissolved in the oxide, which could move that first error by 0.1 eV (6%) either way. Those are all in Si, SiGe, SiC or SiO₂, and no other material's, passivant's or step's energy was checked."], "members": [{"member": "Mo: a vacancy of O, with monolayer MoS₂", "note": "In HSE06 and r²SCAN an atom over 5 Å away moves by over 0.4 Å between the ends, so the energies may include a change in the stack itself. In r²SCAN the end lies under 0.03 eV below the top, and so is hardly a minimum. The two paths differ in whether Hf73–O141, Hf52–O143 and Hf89–O166 change, so some of the functionals' spread may come from that."}, {"member": "W: a vacancy of O, with monolayer WS₂", "note": "The two paths differ in whether Hf52–O143 changes, so some of the functionals' spread may come from that.", "HSE06": 2.9, "HISS": 3.1, "r²SCAN": 2.84}]}, {"quantity": "the reverse barrier, in eV", "methods_and_checks": ["Plane-wave PAW DFT, with waves that fade out about a cutoff of 510 eV and end at 561, the one k-point (¼, ¼, ¼) and 0.01 eV of Gaussian smearing. A learned potential proposed each route, and r²SCAN and HSE06 each relaxed its ends and its elastic band, unless a member's note says otherwise. The other hybrids are single points on HSE06's path, and the other functionals on r²SCAN's. Each member has its own lowest route, so the partner atoms can differ, as well as what the series changes. A route has a start and an end. Each is this route's own local minimum, with the reactants or the products side by side, and their lowest form can lie well under it. In this stack r²SCAN has rVV10 and HSE06 has D3(BJ), and the others have no dispersion. Against 10 measured activation energies of H₂'s reaction with dangling bonds and of the H's loss, with zero-point terms, HSE06 was 0.35 eV off on average (16% of their size). That missed our marks, but beat predicting no change between like cases. The others' mean misses were: HISS 0.36 eV (17%), r²SCAN 0.39 eV (18%). At the Si and Ge of a channel, its barriers counted from H₂ in the gas were on average 0.33 eV too low (21%), and its energies to free an H atom 0.48 eV too high (18%). Some of the measured barriers count from H₂ dissolved in the oxide, which could move that first error by 0.1 eV (6%) either way. Those are all in Si, SiGe, SiC or SiO₂, and no other material's, passivant's or step's energy was checked."], "members": [{"member": "Mo: a vacancy of O, with monolayer MoS₂", "note": "In HSE06 and r²SCAN an atom over 5 Å away moves by over 0.4 Å between the ends, so the energies may include a change in the stack itself. In r²SCAN the end lies under 0.03 eV below the top, and so is hardly a minimum. The two paths differ in whether Hf73–O141, Hf52–O143 and Hf89–O166 change, so some of the functionals' spread may come from that.", "HSE06": 0.14, "HISS": 0.28, "r²SCAN": 0.01}, {"member": "W: a vacancy of O, with monolayer WS₂", "note": "The two paths differ in whether Hf52–O143 changes, so some of the functionals' spread may come from that.", "HSE06": 0.65, "HISS": 0.69, "r²SCAN": 0.7}], "agreement": {"margin": 0.05, "all methods": {"on_each_member's_sign": {"agree": 1, "disagree": 0, "too_close_to_tell": 1}, "on_each_pair's_order": {"agree": 1, "disagree": 0}}, "HISS against HSE06": {"on_each_member's_sign": {"agree": 2, "disagree": 0}, "on_each_pair's_order": {"agree": 1, "disagree": 0}, "mean_difference": 0.09, "mean_absolute_difference_as_percent_of_the_mean_size": 22.8, "mean_absolute_difference_in_changes_between_members_as_percent_of_their_mean_size": 19.6}, "r²SCAN against HSE06": {"on_each_member's_sign": {"agree": 1, "disagree": 0, "too_close_to_tell": 1}, "on_each_pair's_order": {"agree": 1, "disagree": 0}, "mean_difference": -0.04, "mean_absolute_difference_as_percent_of_the_mean_size": 22.8, "mean_absolute_difference_in_changes_between_members_as_percent_of_their_mean_size": 35.3}}}, {"quantity": "the reaction energy, in eV", "methods_and_checks": ["Plane-wave PAW DFT, with waves that fade out about a cutoff of 510 eV and end at 561, the one k-point (¼, ¼, ¼) and 0.01 eV of Gaussian smearing. A learned potential proposed each route, and r²SCAN and HSE06 each relaxed its ends and its elastic band, unless a member's note says otherwise. The other hybrids are single points on HSE06's path, and the other functionals on r²SCAN's. Each member has its own lowest route, so the partner atoms can differ, as well as what the series changes. A route has a start and an end. Each is this route's own local minimum, with the reactants or the products side by side, and their lowest form can lie well under it. In this stack r²SCAN has rVV10 and HSE06 has D3(BJ), and the others have no dispersion. Against 10 measured activation energies of H₂'s reaction with dangling bonds and of the H's loss, with zero-point terms, HSE06 was 0.35 eV off on average (16% of their size). That missed our marks, but beat predicting no change between like cases. The others' mean misses were: HISS 0.36 eV (17%), r²SCAN 0.39 eV (18%). At the Si and Ge of a channel, its barriers counted from H₂ in the gas were on average 0.33 eV too low (21%), and its energies to free an H atom 0.48 eV too high (18%). Some of the measured barriers count from H₂ dissolved in the oxide, which could move that first error by 0.1 eV (6%) either way. Those are all in Si, SiGe, SiC or SiO₂, and no other material's, passivant's or step's energy was checked."], "members": [{"member": "Mo: a vacancy of O, with monolayer MoS₂", "note": "In HSE06 and r²SCAN an atom over 5 Å away moves by over 0.4 Å between the ends, so the energies may include a change in the stack itself. In r²SCAN the end lies under 0.03 eV below the top, and so is hardly a minimum. The two paths differ in whether Hf73–O141, Hf52–O143 and Hf89–O166 change, so some of the functionals' spread may come from that."}, {"member": "W: a vacancy of O, with monolayer WS₂", "note": "The two paths differ in whether Hf52–O143 changes, so some of the functionals' spread may come from that.", "HSE06": 2.25, "HISS": 2.41, "r²SCAN": 2.14}]}]}